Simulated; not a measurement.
{"formula": "TaNbW2", "space_group": "P4/mmm", "property": "electric field gradients and quadrupole couplings", "method": {"name": "r²SCAN", "program": "dft", "known_error": "In our tests on 74 crystals, 83 quadrupole couplings of various elements lay typically 10% from the measured ones, and within 25% four times in five, though small ones can be far off."}, "notes": ["The gradients are for atoms at rest. Vzz is the tensor's principal value of largest size. A coupling is the size of eQVzz/h, for the isotope's tabulated quadrupole moment Q (Stone, IAEA, INDC(NDS)-0833, 2021).", "Spin–orbit coupling is left out, which can move the gradients at and beside Ta and W. In our tests it moved some heavy elements' by next to nothing, and Bi's in Bi₂Se₃ by over half."], "caution": "Some of these results are doubtful; see the notes after them.", "values": {"sites": {"Ta": {"Vzz_1e21_V_per_m2": null}, "Nb": {"Vzz_1e21_V_per_m2": -0.2, "asymmetry": 0.0, "Vzz_axis": "along c", "isotope": "93Nb", "quadrupole_coupling_size_MHz": 1.55, "highest_NQR_line_MHz": 0.258}, "W": {"Vzz_1e21_V_per_m2": null}}}, "structure": {"cell": {"a": 3.225, "c": 6.458}, "sites": [["Ta", "1a", 0, 0, 0], ["Nb", "1b", 0, 0, 0.5], ["W", "2h", 0.5, 0.5, 0.2504]], "relaxed_in": "r²SCAN", "starting_structure": "a calculated one from the Alexandria database"}, "ground_state": {"method": "r²SCAN", "program": "dft", "energy_above_hull_meV_per_atom": 23, "magnetic_order": "none"}, "notes_on_the_results": {"notes": ["In 10²¹ V/m², Vzz comes out as −0.15 (asymmetry 0.00) at Ta and +0.14 (asymmetry 0.00) at W. That isn't given as a value, since it changes much with the k-points.", "By Löwdin's projections, Nb's d orbitals hold 4.38 electrons, and dxy + dx²−y² − (dxz + dyz)/2 − dz² is +0.02, with z along the axis of Vzz. These counts move charge from anions to cations, so they compare only between sites with like neighbours, and to about 0.03 electron. A positive imbalance makes Vzz more positive, but uneven p orbitals, which aren't counted, often outweigh it."]}, "run_times": {"this_property": ["r²SCAN single point with electric field gradients (4 atoms, 15,000 k-points): 10 s on 16 vCPUs (AMD EPYC).", "r²SCAN single point with electric field gradients (4 atoms, 5,776 k-points): 15 s on 4 vCPUs (Intel Xeon).", "r²SCAN single point (4 atoms, 3,150 k-points): 12 s on 4 vCPUs (Intel Xeon).", "Together these used 4.5 vCPU-minutes."]}}